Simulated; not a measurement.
{"formula": "Ni8Ga", "space_group": "I4/mmm", "property": "optical response and colour of a metal", "method": {"name": "r²SCAN", "program": "dft", "known_error": "In our tests on 21 metals, its reflectance near 633 nm missed the measured one by 4 percentage points in the median, but by 19 to 28 in copper, TiN and AuAl₂, and in an earlier test by 38 in VN."}, "notes": ["The spectrum is that of independent particles, without local fields or spin–orbit coupling. The free electrons' damping isn't calculated, but taken as 0.1 eV. The transitions between bands are smeared by 0.1 eV, and their lifetimes, which would smooth peaks and dips, are left out.", "A reflectance is a flat surface's at normal incidence, and the colour is that of its mirror reflection in daylight. They and ε are means over polarisations. The film is free-standing and has that mean ε, and the sunlight is AM1.5G. The sphere is far smaller than the wavelength, and a value for a range is a mean over photon energy.", "These are the figures of the magnetic order that is given, and can change much with that order. The plasma energy and colour can be far off if the moments are false.", "The lowest plasmon is taken as the first energy at which ε₁ rises through zero with an ε₂ under 2, or under 5 if that zero is sharp. The strongest peak of energy loss can lie far higher. Over 8 eV ε₁ often grazes zero, so the plasmon can be many eV wide, and another zero could have counted. Its energy hasn't been tested against measurement.", "The remaining notes are on the crystal's structure and ground state.", "r²SCAN can give a metal moments that are too large, or that the real one lacks, and can choose the wrong order."], "values": {"unscreened_plasma_energy_of_free_electrons_eV": 5.66, "least_unscreened_plasma_energy_over_polarisations_eV": 5.6, "polarisation_of_plasmon_and_onset": "none, as they are those of the mean ε", "lowest_plasmon_eV": 11.81, "interband_onset_eV": null, "reflectance_percent": {"450 nm": 61, "550 nm": 66, "633 nm": 66, "650 nm": 66}, "permittivity_at_633_nm": {"ε1": -11, "ε2": 21}, "interband_ε2": {"0.5 eV": 76, "0.75 eV": 44, "1 eV": 40, "1.25 eV": 36, "1.5 eV": 26, "2 eV": 20, "3 eV": 11, "5 eV": 5.7}, "plasmonic_quality_−ε1/ε2_at_633_nm": 0.53, "colour_CIELAB": {"L*": 85, "a*": -1, "b*": 4, "C*": 4}, "sunlight_absorbed_by_an_opaque_piece_percent": 29, "daylight_through_a_10_nm_film_percent": 22, "width_of_hyperbolic_range_eV": 0.0, "absorption_of_a_small_sphere_in_water_um2_per_um3": {"400 to 700 nm": 16, "700 to 1350 nm": 3.7}, "mean_interband_ε2_from_800_to_2500_nm": 41}, "structure": {"cell": {"a": 7.421, "c": 3.512}, "sites": [["Ni", "8h", 0.3318, 0.3318, 0], ["Ni", "8i", 0.3355, 0, 0], ["Ga", "2a", 0, 0, 0]], "relaxed_in": "r²SCAN", "starting_structure": "a calculated one from the Alexandria database"}, "ground_state": {"method": "r²SCAN", "program": "dft", "energy_above_hull_meV_per_atom": 25, "magnetic_order": "ferromagnetic"}, "notes_on_the_results": {"notes": ["The free electrons' plasma energy is 5.66 eV (5.6 across c and 5.8 along c). The mean ε₁ first rises through zero at 4.65 eV, but with an ε₂ of 4.6 that is too damped to count as a plasmon. With such a loss a zero counts only if its width is under a fifth of its energy, and this one's width is 1.86 eV. The lowest zero that is sharp, or has little loss, is the plasmon at 11.81 eV.", "Up to 8 eV, the mean ε₂ of the transitions between bands has a local peak of 7.9 at 5.8 eV. It is already over 1 at 0.3 eV, the lowest energy that is looked at, so no onset is given. A clear window, in which it stays under 1 just above the plasmon, is looked for only where the plasmon lies under 5 eV.", "Between 0.5 and 5 eV, a small sphere of it in water absorbs with its most prominent peak at 4.24 eV, where its cross-section for each volume is 86 μm² per μm³ and ε is −2.2 + 4.8i for the polarisation that absorbs most. The sphere's plasmon needs ε₁ near −3.5 and a small ε₂."]}, "run_times": {"this_property": ["r²SCAN single point with independent-particle optics (9 atoms, 1,029 k-points, 155 bands, k·p interpolation between the k-points, spin-polarised): 4.8 min on 4 vCPUs (AMD EPYC)."]}}